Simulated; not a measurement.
{"formula": "CaAsP", "space_group": "Cc", "property": "effective masses", "method": {"name": "r²SCAN without spin–orbit coupling or phonons, as the bare bands' conductivity masses, averaged over each edge's carriers at 300 K", "program": "The DFT code and BoltzTraP2 26.3.1", "known_error": "In our tests against HSE06 with spin–orbit coupling, r²SCAN's mean masses were 8% off for the electrons of 12 semiconductors and 13% off for the holes of nine, which were mostly too light."}, "notes": ["A carrier's mass is the harmonic mean over directions.", "The distance to the next band is the least at one k-point, among the states within 0.1 eV of the edge.", "Coordinates of k are in the reciprocal axes of the conventional cell."], "structure": {"cell": {"a": 5.522, "b": 9.566, "c": 5.722, "beta": 114.78}, "sites": [["Ca", "4a", 0, 0.1322, 0], ["As", "4a", 0.0945, 0.3928, 0.7265], ["P", "4a", 0.4071, 0.1086, 0.7756]], "relaxed_in": "r²SCAN", "starting_structure": "a calculated one from the Alexandria database"}, "values": {"electron_mass_mₑ": 0.49, "electron_masses_by_direction_mₑ": {"along b": 0.33, "at 2° from c": 0.52, "at 2° from the normal to the bc plane": 0.88}, "electron_density_of_states_mass_mₑ": 1.8, "effective_density_of_conduction_states_at_300_K_per_cm3": 5.8e+19, "conduction_bottom_at": "near k = (0.19, 0, 0.11)", "distance_to_the_next_conduction_band_eV": 0.28, "hole_mass_mₑ": 0.5, "hole_masses_by_direction_mₑ": {"at 8° from the normal to the bc plane": 0.3, "at 8° from c": 0.47, "along b": 1.9}, "hole_density_of_states_mass_mₑ": 1.3, "effective_density_of_valence_states_at_300_K_per_cm3": 3.6e+19, "valence_top_at": "near k = (0.53, 0.01, −0.18)", "distance_to_the_next_valence_band_eV": 0.99}, "ground_state": {"method": "r²SCAN", "program": "dft", "energy_above_hull_meV_per_atom": 69, "magnetic_order": "none"}, "notes_on_the_results": {"notes": ["The remaining notes are on the crystal's structure and ground state.", "At its size, the gap in r²SCAN is typically 20 to 40% too narrow, by our tests, and can be under half the real one."]}, "run_times": {"this_property": ["r²SCAN single point with band energies, 2 runs (6 atoms, 180 k-points): 9 s (bands at 2 k-points) and 19 s (bands at 109 k-points) on 4 vCPUs (AMD EPYC).", "r²SCAN single point with band energies, 4 runs (6 atoms, 180 k-points): from 7 s (bands at 263 k-points) to 10 s (bands at 275 k-points) on 16 vCPUs (AMD EPYC), summing to 35 s.", "BoltzTraP2, band interpolation and Boltzmann transport (6 atoms, 3 bands, 607 irreducible k-points): 7 s on 4 vCPUs (AMD EPYC).", "Together these used 12 vCPU-minutes."]}}